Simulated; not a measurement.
{"formula": "MnCuSb2", "space_group": "Amm2", "property": "orbital make-up of the electronic states", "method": {"name": "r²SCAN, with Löwdin's projections of the states", "program": "our DFT code", "known_error": "In our tests on 61 crystals, our DFT code and VASP agreed within 0.05 eV on a centre and 1 point on a share nine times in ten, but another choice of orbitals often changes a share by 10 to 60% of itself, and typically moves a centre by 0.1 eV, or by 0.3 for an early metal's d and 0.7 for a metal's p."}, "notes": ["Our DFT code projects the states on free atoms' orbitals, made orthogonal by Löwdin's method, and our own script averages over energy, so counts and shares are approximate.", "A shell's centre is the mean energy of the middle 80% of its filled states, over all its element's atoms, and its marks are the means around their 10% and 90% points. Its count includes its share of the bonds, so a formally empty shell has one too.", "Energies are from the Fermi level, and states are counted down to −12 eV, or −17 for Sb 5s and Sb 5p. A shell may have gaps between its marks, so its centre is a mean and needn't be a level. Weight in a distant band can pull a mark far out, and the centre too.", "Densities of states are of both spins, and are converged to about 5%, except beside narrow peaks and in dips. Those at the Fermi level are averaged over about 0.1 eV, so beside a steep edge they take in its tail.", "The rest of the states lies in shells that aren't named, such as most elements' outer s, or in no orbital, as between the atoms. Most metals' empty p shells aren't projected on, so their neighbours' counts and shares take in part of that weight.", "These states are calculated without spin–orbit coupling, which would split Sb 5p.", "The remaining notes are on the crystal's structure and ground state.", "r²SCAN can give a metal moments that are too large, or that the real one lacks, and can choose the wrong order."], "caution": "The crystal's structure or ground state is in some doubt; see the notes after the results.", "structure": {"cell": {"a": 4.019, "b": 3.832, "c": 10.111}, "sites": [["Mn", "2a", 0, 0, 0], ["Cu", "2b", 0.5, 0, 0.1702], ["Sb", "2a", 0, 0, 0.7183], ["Sb", "2b", 0.5, 0, 0.4397]], "relaxed_in": "r²SCAN", "starting_structure": "a calculated one from the Alexandria database"}, "values": {"filled_shells": {"Mn 3d": {"electrons_per_atom": 5.6, "centre_eV": -3.24, "lower_mark_eV": -4.7, "upper_mark_eV": -1.3}, "Cu 3d": {"electrons_per_atom": 9.7, "centre_eV": -3.37, "lower_mark_eV": -4.3, "upper_mark_eV": -2.4}, "Sb 5s": {"electrons_per_atom": 1.8, "centre_eV": -9.41, "lower_mark_eV": -11.5, "upper_mark_eV": -3.3}, "Sb 5p": {"electrons_per_atom": 3.6, "centre_eV": -3.49, "lower_mark_eV": -6.8, "upper_mark_eV": -0.8}}, "states_at_the_fermi_level_per_eV_per_atom": 0.45, "mean_states_per_eV_per_atom_in_ranges_from_the_fermi_level": {"−1.5 to 0 eV": 0.48, "−0.3 to 0 eV": 0.44, "0 to 0.3 eV": 0.48, "0 to 1.5 eV": 0.52}, "shares_at_the_fermi_level_percent": {"Sb 5p": 51, "Mn 3d": 25, "Cu 3d": 6, "Sb 5s": 4, "the rest": 14}, "states_at_the_fermi_level_per_eV_per_atom_of_its_element": {"Mn 3d": 0.45, "Cu 3d": 0.11, "Sb 5s": 0.035, "Sb 5p": 0.46}}, "ground_state": {"method": "r²SCAN", "program": "our DFT code", "energy_above_hull_meV_per_atom": 150, "magnetic_order": "ferromagnetic"}, "notes_on_the_results": {"notes": ["Within 1.5 eV of the Fermi level the density of states, per eV and atom and averaged over about 0.1 eV, is highest (0.69) at the upper end of that range. Within 1.5 eV of the Fermi level it is lowest (0.41) at −0.50 eV.", "The remaining notes are on the crystal's structure and ground state.", "Another structure of this formula, one built by analogy in space group P-3m1, lies 105 meV per atom below the crystal."]}, "run_times": {"this_property": ["Our DFT code, r²SCAN single point with density of states, 2 runs (4 atoms, 5,184-point k-mesh for the density of states, spin-polarised): 79 s (900 k-points) and 2.4 min (2,925 k-points) on 16 vCPUs (Intel Xeon)."]}}